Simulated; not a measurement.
{"formula": "Hf2CuSi4", "space_group": "Cmcm", "property": "Bader charges", "method": {"name": "r²SCAN, with Bader's analysis of the density", "program": "our DFT code", "known_error": "In our tests on over 100 crystals, our DFT code's and VASP's mean charges of an element differed by 0.01 e in the median, and by about 0.3 e at most, in perchlorates, where our DFT code's match a calculation with all the electrons."}, "notes": ["Sites are numbered by element in the order of the structure's list, and are given only where an element's atoms differ by 0.05 e or more.", "A Bader charge is not an oxidation state: in a salt it's usually smaller, and in an alloy it also counts how the atoms share the space.", "Our own script averages the atoms' charges, and gives any maximum of the density on a bond between two like atoms of a non-metal or metalloid to those atoms.", "Electrons between the atoms, as in an electride, count as an atom's unless the density has a maximum there.", "The values leave out spin–orbit coupling."], "structure": {"cell": {"a": 3.662, "b": 32.474, "c": 3.654}, "sites": [["Hf", "4c", 0, 0.0468, 0.25], ["Hf", "4c", 0, 0.3236, 0.25], ["Cu", "4c", 0, 0.75, 0.25], ["Si", "4c", 0, 0.203, 0.25], ["Si", "4c", 0, 0.4759, 0.25], ["Si", "4c", 0, 0.6122, 0.25], ["Si", "4c", 0, 0.8876, 0.25]], "relaxed_in": "r²SCAN", "starting_structure": "a calculated one from the Materials Project"}, "values": {"mean_charges_e": {"Hf": 1.48, "Cu": -0.27, "Si": -0.67}, "charges_of_unlike_sites_e": {"Hf1": 1.45, "Hf2": 1.52, "Si1": -0.67, "Si2": -0.89, "Si3": -0.57, "Si4": -0.57}, "mean_basin_volumes_Å3": {"Hf": 13.4, "Cu": 12.2, "Si": 17.4}}, "ground_state": {"method": "r²SCAN", "program": "our DFT code", "energy_above_hull_meV_per_atom": 3, "magnetic_order": "none"}, "run_times": {"this_property": ["Our DFT code, r²SCAN single point with Bader charges (14 atoms, 400 k-points): 21 s on 16 vCPUs (AMD EPYC)."]}}